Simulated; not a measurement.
{"formula": "CuSi64", "space_group": "R-3m", "property": "surface energy and work function", "of": {"face": "(0 1 -1 2)", "termination": "16 Si, with 16 Si at 1.92 Å and Cu at 2.90 Å beneath it as cut"}, "method": {"name": "r²SCAN on a slab", "program": "dft", "known_error": "In our r²SCAN tests, work functions were 0.2 eV too low on average and up to 0.7 (37 faces of 16 crystals), and five elements' mean surface energies within 21% of measurement; compounds' are untested."}, "notes": ["The surface stress is rough: in our test on one face of a metal, it went from 0.8 to 1.9 N/m with the mesh and the thickness.", "The cut breaks 9.5 Si–Si (2.35 to 2.37 Å) bonds per nm², for the two new faces together.", "The slab is bare and stoichiometric. A learned potential (PET-OMat) chose its cut and starting positions, from which r²SCAN relaxed it. A reconstruction may have been missed, and no other thickness was tried."], "structure": {"cell": {"a": 15.425, "c": 18.892}, "sites": [["Cu", "3a", 0, 0, 0], ["Si", "6c", 0, 0, 0.186], ["Si", "6c", 0, 0, 0.3113], ["Si", "18h", 0.0831, 0.9169, 0.3538], ["Si", "18h", 0.083, 0.917, 0.4787], ["Si", "18h", 0.0839, 0.9161, 0.8535], ["Si", "18h", 0.0867, 0.9133, 0.9783], ["Si", "18h", 0.1649, 0.8351, 0.6434], ["Si", "18h", 0.1665, 0.8335, 0.5189], ["Si", "36i", 0.0003, 0.2505, 0.8119], ["Si", "36i", 0.0004, 0.2501, 0.3128]], "relaxed_in": "r²SCAN", "starting_structure": "a calculated one from the Open Quantum Materials Database", "slab": {"atoms": 130, "thickness_A": 15.4, "surface_cell": {"a": 10.91, "b": 15.42, "gamma": 90.0}}}, "values": {"surface_energy_J_per_m2": 1.62, "work_function_eV": 4.85, "tensile_surface_stress_averaged_over_directions_N_per_m": 0.4, "outer_atoms_move_out_from_slab_middle_A": {"Si": {"least": -0.52, "greatest": 0.31}}}, "ground_state": {"method": "r²SCAN", "program": "dft", "energy_above_hull_meV_per_atom": 30, "magnetic_order": "none"}, "notes_on_the_results": {"notes": ["Relaxing forms new Cu–Si bonds of 2.38 Å.", "The remaining notes are on the crystal's structure and ground state.", "The ground state's Fermi level lies about 0.2 eV above a gap of about 0.6 eV, with 1 electron between them for every 65 atoms."]}, "run_times": {"this_property": ["The learned potential PET-OMat, first guess at the structure, which DFT may not use (65 atoms): 8 s on 4 vCPUs (Intel Xeon).", "The learned potential PET-OMat, screening and relaxations of candidate slabs, 6 runs: from 12 s (at most 112 atoms) to 17 min (at most 200 atoms, 11 faces) on 16 vCPUs (AMD EPYC), summing to 26 min.", "r²SCAN relaxation in a fixed cell (65 atoms, 16 k-points, cell with vacuum, 6 steps): 5 s on one H100 GPU.", "r²SCAN relaxation in a fixed cell, 3 runs (130 atoms, 12 k-points, cell with vacuum): from 75 s (5 steps) to 5.9 min (7 steps) on 16 vCPUs, summing to 9.5 min.", "r²SCAN single point, 7 runs: from 30 s (65 atoms, 25 k-points, cell with vacuum) to 4.6 min (130 atoms, 20 k-points, cell with vacuum) on 16 vCPUs, summing to 19 min.", "Together these used 15 vCPU-hours and 5 s of an H100.", "These runs were for 4 cuts of its faces together."]}}